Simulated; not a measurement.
{"formula": "Cr2Te2BrCl", "space_group": "Pmm2", "property": "Bader charges", "method": {"name": "r²SCAN+rVV10, with Bader's analysis of the density", "program": "our DFT code", "known_error": "In our tests on over 100 crystals, our DFT code's and VASP's mean charges of an element differed by 0.01 e in the median, and by about 0.3 e at most, in perchlorates, where our DFT code's match a calculation with all the electrons."}, "notes": ["Sites are numbered by element in the order of the structure's list, and are given only where an element's atoms differ by 0.05 e or more.", "A Bader charge is not an oxidation state: in a salt it's usually smaller, and in an alloy it also counts how the atoms share the space.", "Our own script averages the atoms' charges, and gives any maximum of the density on a bond between two like atoms of a non-metal or metalloid to those atoms.", "Electrons between the atoms, as in an electride, count as an atom's unless the density has a maximum there.", "The values leave out spin–orbit coupling.", "The remaining notes are on the crystal's structure and ground state.", "Without a U, r²SCAN+rVV10 can turn an insulating oxide or halide with moments into a metal.", "r²SCAN+rVV10 can give a metal moments that are too large, or that the real one lacks, and can choose the wrong order.", "r²SCAN's large moments on Cr made several metals' volumes over 5% too large in our tests."], "caution": "The crystal's structure or ground state is in some doubt; see the notes after the results.", "structure": {"cell": {"a": 3.685, "b": 5.474, "c": 7.568}, "sites": [["Cr", "1a", 0, 0, 0], ["Cr", "1d", 0.5, 0.5, 0.317], ["Te", "1b", 0, 0.5, 0.0554], ["Te", "1c", 0.5, 0, 0.2635], ["Br", "1b", 0, 0.5, 0.5447], ["Cl", "1c", 0.5, 0, 0.7955]], "relaxed_in": "r²SCAN+rVV10", "starting_structure": "a calculated one, made by putting other elements into a structure from the Materials Project or the Crystallography Open Database and relaxing it with the learned potential PET-OMat"}, "values": {"mean_charges_e": {"Cr": 1.18, "Te": -0.56, "Br": -0.57, "Cl": -0.66}, "charges_of_unlike_sites_e": {"Cr1": 1.2, "Cr2": 1.15}, "mean_basin_volumes_Å3": {"Cr": 11.5, "Te": 33.2, "Br": 33.9, "Cl": 29.4}}, "ground_state": {"method": "r²SCAN+rVV10", "program": "our DFT code", "energy_above_hull_meV_per_atom": 36, "magnetic_order": "ferromagnetic", "kind_of_order_is_decided_in_this_method": false}, "notes_on_the_results": {"notes": ["The remaining notes are on the crystal's structure and ground state.", "The crystal's relaxation moved far from the starting structure.", "The magnetic order is undecided, since the lowest states are too close to rank with confidence."]}, "run_times": {"this_property": ["Our DFT code, r²SCAN+rVV10 single point with Bader charges (6 atoms, 560 k-points, spin-polarised): 22 s on 16 vCPUs (AMD EPYC)."]}}